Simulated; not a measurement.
{"formula": "NaSrP3O9", "space_group": "P-1", "property": "electric field gradients and quadrupole couplings", "method": {"name": "r²SCAN", "program": "dft", "known_error": "In our tests on 74 crystals, 83 quadrupole couplings of various elements lay typically 10% from the measured ones, and within 25% four times in five, though small ones can be far off."}, "notes": ["The gradients are for atoms at rest. Vzz is the tensor's principal value of largest size. A coupling is the size of eQVzz/h, for the isotope's tabulated quadrupole moment Q (Stone, IAEA, INDC(NDS)-0833, 2021). A site's number counts its element's sites in the structure's order.", "The remaining notes are on the crystal's structure and ground state.", "The gap in r²SCAN is typically 20 to 30% too narrow, by our tests."], "values": {"sites": {"Na": {"Vzz_1e21_V_per_m2": 1.05, "asymmetry": 0.79, "Vzz_axis": "towards a neighbouring O", "isotope": "23Na", "quadrupole_coupling_size_MHz": 2.65, "highest_NQR_line_MHz": 1.46}, "Sr": {"Vzz_1e21_V_per_m2": 5.83, "asymmetry": 0.32, "isotope": "87Sr", "quadrupole_coupling_size_MHz": 43.0, "highest_NQR_line_MHz": 7.11}, "P1": {"Vzz_1e21_V_per_m2": -8.18, "asymmetry": 0.46}, "P2": {"Vzz_1e21_V_per_m2": -8.21, "asymmetry": 0.55}, "P3": {"Vzz_1e21_V_per_m2": -6.03, "asymmetry": 0.48}, "O1": {"Vzz_1e21_V_per_m2": 14.0, "asymmetry": 0.35, "isotope": "17O", "quadrupole_coupling_size_MHz": 8.69, "highest_NQR_line_MHz": 2.55}, "O2": {"Vzz_1e21_V_per_m2": 8.15, "asymmetry": 0.17, "isotope": "17O", "quadrupole_coupling_size_MHz": 5.05, "highest_NQR_line_MHz": 1.51}, "O3": {"Vzz_1e21_V_per_m2": 8.42, "asymmetry": 0.22, "isotope": "17O", "quadrupole_coupling_size_MHz": 5.21, "highest_NQR_line_MHz": 1.55}, "O4": {"Vzz_1e21_V_per_m2": 14.2, "asymmetry": 0.22, "isotope": "17O", "quadrupole_coupling_size_MHz": 8.77, "highest_NQR_line_MHz": 2.61}, "O5": {"Vzz_1e21_V_per_m2": 8.26, "asymmetry": 0.16, "isotope": "17O", "quadrupole_coupling_size_MHz": 5.12, "highest_NQR_line_MHz": 1.53}, "O6": {"Vzz_1e21_V_per_m2": 8.03, "asymmetry": 0.14, "isotope": "17O", "quadrupole_coupling_size_MHz": 4.97, "highest_NQR_line_MHz": 1.49}, "O7": {"Vzz_1e21_V_per_m2": 7.97, "asymmetry": 0.22, "isotope": "17O", "quadrupole_coupling_size_MHz": 4.93, "highest_NQR_line_MHz": 1.46}, "O8": {"Vzz_1e21_V_per_m2": 7.88, "asymmetry": 0.22, "isotope": "17O", "quadrupole_coupling_size_MHz": 4.88, "highest_NQR_line_MHz": 1.45}, "O9": {"Vzz_1e21_V_per_m2": 12.6, "asymmetry": 0.58, "isotope": "17O", "quadrupole_coupling_size_MHz": 7.81, "highest_NQR_line_MHz": 2.22}}}, "structure": {"cell": {"a": 6.826, "b": 7.158, "c": 7.733, "alpha": 83.95, "beta": 80.48, "gamma": 82.96}, "sites": [["Na", "2i", 0.0354, 0.1299, 0.1555], ["Sr", "2i", 0.4888, 0.769, 0.857], ["P", "2i", 0.1032, 0.6186, 0.2232], ["P", "2i", 0.2975, 0.8356, 0.4442], ["P", "2i", 0.3342, 0.2886, 0.7715], ["O", "2i", 0.1315, 0.3539, 0.6992], ["O", "2i", 0.147, 0.7642, 0.0726], ["O", "2i", 0.1615, 0.4152, 0.2], ["O", "2i", 0.1894, 0.6683, 0.3918], ["O", "2i", 0.2462, 0.8437, 0.6377], ["O", "2i", 0.2699, 0.0087, 0.3228], ["O", "2i", 0.3196, 0.1148, 0.8983], ["O", "2i", 0.416, 0.4436, 0.8423], ["O", "2i", 0.4683, 0.2444, 0.5868]], "relaxed_in": "r²SCAN", "starting_structure": "a calculated one from the Materials Project"}, "ground_state": {"method": "r²SCAN", "program": "dft", "energy_above_hull_meV_per_atom": 0, "magnetic_order": "none"}, "run_times": {"this_property": ["r²SCAN single point with electric field gradients (28 atoms, 120 k-points): 19 s on 16 vCPUs (AMD EPYC)."]}}